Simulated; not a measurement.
{"formula": "Li3CdSi", "space_group": "Cmcm", "property": "Bader charges", "method": {"name": "r²SCAN, with Bader's analysis of the density", "program": "our DFT code", "known_error": "In our tests on over 100 crystals, our DFT code's and VASP's mean charges of an element differed by 0.01 e in the median, and by about 0.3 e at most, in perchlorates, where our DFT code's match a calculation with all the electrons."}, "notes": ["A Bader charge is not an oxidation state: in a salt it's usually smaller, and in an alloy it also counts how the atoms share the space.", "Our own script averages the atoms' charges, and gives any maximum of the density on a bond between two like atoms of a non-metal or metalloid to those atoms.", "Electrons between the atoms, as in an electride, count as an atom's unless the density has a maximum there."], "structure": {"cell": {"a": 4.436, "b": 15.8, "c": 4.509}, "sites": [["Li", "4c", 0, 0.0546, 0.25], ["Li", "4c", 0, 0.2506, 0.25], ["Li", "4c", 0, 0.6618, 0.25], ["Cd", "4c", 0, 0.4409, 0.25], ["Si", "4c", 0, 0.846, 0.25]], "relaxed_in": "r²SCAN", "starting_structure": "a calculated one from the Alexandria database"}, "values": {"mean_charges_e": {"Li": 0.85, "Cd": -0.62, "Si": -1.93}, "mean_basin_volumes_Å3": {"Li": 3.8, "Cd": 28.4, "Si": 39.3}}, "ground_state": {"method": "r²SCAN", "program": "our DFT code", "energy_above_hull_meV_per_atom": 0, "magnetic_order": "none"}, "run_times": {"this_property": ["Our DFT code, r²SCAN single point with Bader charges (10 atoms, 576 k-points): 24 s on 4 vCPUs (Intel Xeon)."]}}